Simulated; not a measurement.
{"step": "Al(CH3CH(CH2)CH3)2Cl* → Al(CH3CH(CH2)CH3)2* + Cl*", "abbreviations": {"CH3CH(CH2)CH3": "isobutyl, C4H9"}, "face": "Ni₂Al₃(10-11)", "about": "Part of a network of reactions for the thermal atomic layer deposition of Ni2Al3 on itself. The slab was cut from the crystal at rev-vdW-DF2's lattice (a = 4.023, c = 4.895 Å), and is 8.5 Å thick, with its lowest 56% of atoms held and Al outermost. In rev-vdW-DF2 it had the lowest surface energy of 27 endings of 9 low-index faces that aren't polar, each in its smallest cell, at chemical potentials midway between those of the film's equilibria with its two neighbouring solids. In rev-vdW-DF2's tests of this slab with Cl, CO and an adatom, a finer k-mesh than the energies' moved an energy of adsorption by up to 0.01 eV (0.9%), a wider cell (where the site was the same) by 0.01 eV (0.9%), and more held layers by 0.04 eV (2.9%), where the percentages are of those energies' mean size.", "method": "Plane-wave PAW DFT in our DFT code. rev-vdW-DF2 made the structures and vibrations, from starts that learned potentials proposed, and r²SCAN+rVV10, optB88-vdW and RPBE are single points on those structures. optB88-vdW is close kin to rev-vdW-DF2, so their agreement shows little, and RPBE has no dispersion, so it binds large fragments too weakly. A star marks what is adsorbed. Each fragment is alone in its cell on a clean face, where a film that grows is crowded and rough. Energies are electronic, with no zero-point energy unless they say so. The slab is Al96Ni48, with its lowest 80 atoms held, in a cell of 1.93 nm² by 27.5 Å, with a dipole correction. Its k-mesh is 2×2 shifted for structures and 3×3 for energies, which are extrapolated from a Gaussian smearing of 0.2 eV. Each energy had a search for lower electronic states. rev-vdW-DF2's also tested for a magnet, and the other methods have spin only where it found one. Wavenumbers are with the slab held still, so by the reduced mass the stretch of a bond to one of its atoms is too low, by up to about half where that atom is much the lighter. Reactants and products are each at their lowest found, and apart, from runs that aren't among those timed here. Free molecules and solids were relaxed in rev-vdW-DF2 too, in cells and meshes of their own, and each method has one cutoff for them and the slab. Atoms count as bonded within 1.22 times the sum of their covalent radii plus 0.1 Å, and hollows of different stacking aren't told apart.", "search": "The learned potential PET-MAD began 18 scans and 40 guesses with the bonds half made, and refined the lowest, which it also tried at 24 other places. Another learned potential climbed from 32 copies of the lowest tops. DFT tried 4 of the lowest paths, and a lower one may exist. Moves between sites and conformers are taken to be faster than the step. One calculator jumped between all these structures, which is the likely cause of any warning on its trajectory's energy.", "known_errors": ["Against 15 barriers of small molecules on Ru, Rh, Ir and NiAl, derived from measurements (three are those of functionals that match molecular beams, one of them RPBE), the mean absolute error was 0.41 eV (46% of the mean size) in rev-vdW-DF2, 0.50 (55%) in r²SCAN+rVV10, 0.35 (39%) in optB88-vdW and 0.16 (18%) in RPBE. On average rev-vdW-DF2 put the 7 from the gas 0.56 eV (77%) too low, the 5 splittings on the surface 0.29 eV (31%) too low and the 3 recombinations 0.28 eV (22%) too high. In rev-vdW-DF2, 29 differences between them of over 0.2 eV (0.87 on average) were 58% off, and 86% had the right sign. So rev-vdW-DF2 missed our pass mark (0.2 eV and 25%, with differences under 50% off and 85% right in sign). RPBE met it. Trends between faces are barely tested. No measured case had a halogen, a precursor or a large ligand, or was on Mo or a silicide.", "In all 26 whole reactions that were checked against tabulated enthalpies (of metal halides, carbonyls and RuO₄), all four methods put the way from the gaseous precursor to the film too far uphill, by a mean 1.6 to 1.9 eV a molecule (47% to 57% of the mean size). Their spread doesn't show this error, and how it's shared among the steps is unknown.", "A random 162 steps were searched again on PET-MAD alone, about three times as hard and from another seed. In rev-vdW-DF2 its top was over 0.1 eV lower (about 14% of a typical barrier) in 24, and that much higher in 11. Only 10 of the lower ones were converged saddles that lead to the products, and those were at most 0.5 eV lower.", "As a test of the program alone, VASP made r²SCAN+rVV10 single points on the same structures for 1099 steps of smaller fragments without spin. Its barriers differed from our DFT code's by a mean 0.004 eV (0.6% of their mean size), and by at most 0.03."], "outcome": "The top is a saddle that was converged on DFT's forces, with a negative curvature along its mode. DFT relaxations from its two sides gave the structures before and after it. Those could stop at 0.05 eV/Å, so either may be a shelf and no true minimum.", "top_above_the_reactants_eV": {"rev-vdW-DF2": 0.27, "r²SCAN+rVV10": 0.28, "optB88-vdW": 0.33, "RPBE": 0.16, "range": "0.17 eV, 65% of their mean size (0.06 eV without RPBE)"}, "top_above_the_free_molecule_eV": {"rev-vdW-DF2": -1.71, "r²SCAN+rVV10": -1.8, "optB88-vdW": -1.79, "RPBE": -0.33, "range": "1.47 eV, 104% of their mean size (0.09 eV without RPBE)", "signs": "agree"}, "reaction_energy_eV": {"rev-vdW-DF2": -0.19, "r²SCAN+rVV10": -0.28, "optB88-vdW": -0.1, "RPBE": -0.34, "range": "0.24 eV, 105% of their mean size (0.18 eV without RPBE)", "signs": "agree"}, "rates": {"about": "By transition-state theory, at kT/h over the highest in free energy of the top and the two sides, with no tunnelling, diffusion or count of equivalent paths. Where two fragments meet, a constant is per site, and is to be multiplied by both coverages. The adsorbate's atoms vibrate harmonically on a rigid slab, with imaginary modes and those under 50 cm⁻¹ raised to that, which understates the entropy of what is loosely bound.", "°C": [200, 300, 400], "forward": {"rev-vdW-DF2_zero_point_change_to_the_top_eV": 0.03, "rev-vdW-DF2_prefactor_over_the_top_at_300_°C_per_s": "4.1e+12", "log10_rate_constant_per_s": {"rev-vdW-DF2": [9.4, 10.0, 10.4], "r²SCAN+rVV10": [9.4, 9.9, 10.3], "optB88-vdW": [8.8, 9.4, 9.9], "RPBE": [10.6, 11.0, 11.2], "range": [1.8, 1.6, 1.3], "range_without_RPBE": [0.6, 0.6, 0.5]}}, "backward": {"rev-vdW-DF2_zero_point_change_to_the_top_eV": 0.01, "rev-vdW-DF2_prefactor_over_the_top_at_300_°C_per_s": "3.1e+12", "log10_rate_constant_per_s": {"rev-vdW-DF2": [7.5, 8.3, 9.0], "r²SCAN+rVV10": [6.5, 7.5, 8.3], "optB88-vdW": [7.7, 8.6, 9.2], "RPBE": [7.1, 8.0, 8.7], "range": [1.2, 1.1, 0.9], "range_without_RPBE": [1.2, 1.1, 0.9]}}, "from_the_gas": {"about": "Of an ideal gas that is trapped at every collision, and then either leaves or takes this step, on 15 sites a nm².", "collisions_per_site_and_s_at_10_Pa": [6100.0, 5500.0, 5100.0], "log10_chance_per_collision": {"rev-vdW-DF2": [0.0, 0.0, 0.0], "r²SCAN+rVV10": [0.0, 0.0, 0.0], "optB88-vdW": [0.0, 0.0, 0.0], "RPBE": [-2.8, -3.3, -3.6], "range": [2.8, 3.3, 3.6], "range_without_RPBE": [0.0, 0.0, 0.0]}}}, "in_rev-vdW-DF2": {"apart": {"Al(CH3CH(CH2)CH3)2Cl*": "Al to 1 Al; Cl to 1 Al", "Al(CH3CH(CH2)CH3)2*": "Al to 4 Al; C to 1 Al", "Cl*": "Cl to 2 Al"}, "along_the_path": {"before": {"eV_against_the_top_on_the_structures_mesh": -0.05, "parting_Al1–Cl28_Å": 2.44, "bonded": "Al to 2 Al; C to 1 Al; Cl to 1 Al"}, "top": {"eV_against_the_top_on_the_structures_mesh": 0.0, "parting_Al1–Cl28_Å": 2.88, "bonded": "Al to 2 Al; C to 1 Al; Cl to 1 Al"}, "after": {"eV_against_the_top_on_the_structures_mesh": -0.44, "parting_Al1–Cl28_Å": 4.67, "bonded": "Al to 4 Al; C to 1 Al; Cl to 1 Al"}}, "at_the_top": {"bonds_to_the_slab_Å": {"Al1–Al(s)": [2.54, 2.77], "C15–Al(s)": [2.36], "Cl28–Al(s)": [2.28]}, "own_bonds_Å": {"Al1–C2": 1.99, "C2–C5": 1.54, "C5–C7": 1.53, "C5–C11": 1.53, "Al1–C15": 2.13, "C15–C18": 1.54, "C18–C20": 1.53, "C18–C24": 1.53}, "bader_charge_e": -1.33, "bader_charges_e": {"Al1": 1.14, "C2": -0.67, "C5": 0.08, "C7": 0.03, "C11": 0.01, "C15": -0.86, "C18": 0.08, "C20": 0.02, "C24": 0.01, "Cl28": -0.85}, "work_function_eV": {"clean": 3.88, "with_it": 3.84}, "largest_move_of_a_slab_atom_Å": 0.37, "wavenumbers_cm-1": "82i 33 35 46 53 60 68 79 90 105 131 139 173 196 206 242 247 251 276 283 289 346 368 373 396 419 516 529 611 651 797 801 890 894 925 930 937 942 972 995 1040 1054 1136 1149 1151 1164 1178 1180 1288 1294 1300 1308 1342 1345 1352 1362 1369 1386 1422 1426 1433 1436 1445 1447 1448 1450 2799 2817 2828 2849 2887 2905 2913 2919 2923 2952 2958 2981 2982 2984 2987 2990 2998 2998", "structure_Å": "Al1 0.00 0.00 2.22; C2 1.07 -0.34 3.86; H3 1.35 0.68 4.19; H4 0.47 -0.78 4.68; C5 2.34 -1.17 3.63; H6 2.78 -0.87 2.65; C7 3.40 -0.91 4.70; H8 3.68 0.16 4.73; H9 3.02 -1.19 5.70; H10 4.32 -1.49 4.51; C11 2.02 -2.67 3.55; H12 1.59 -3.02 4.50; H13 1.27 -2.88 2.76; H14 2.92 -3.27 3.33; C15 -2.11 0.02 2.48; H16 -2.82 0.74 2.00; H17 -1.79 0.67 3.34; C18 -2.92 -1.16 3.05; H19 -3.36 -1.70 2.19; C20 -4.09 -0.65 3.91; H21 -4.73 0.04 3.34; H22 -4.71 -1.48 4.27; H23 -3.71 -0.11 4.79; C24 -2.07 -2.16 3.83; H25 -1.63 -1.70 4.73; H26 -2.69 -3.02 4.16; H27 -1.25 -2.57 3.21; Cl28 -0.16 2.87 2.44; Al(s) 0.91 0.50 -0.09; Al(s) -1.83 -0.18 0.15; Al(s) 0.22 3.14 0.20"}}, "notes": ["Whatever has over nine atoms other than H is in a wider cell than the rest. Each energy is taken against its own cell's clean slab.", "No barrier was sought between the gas and its adsorbed state."], "run_times": ["a search for a fragment's poses with the learned potential PET-MAD (172 atoms): 1,575 s on 16 vCPUs (Intel Xeon).", "a search for a step's saddles with the learned potential PET-MAD (172 atoms): 2,609 s on 16 vCPUs (Intel Xeon).", "rev-vdW-DF2 search for a saddle and its ends in our DFT code, with the learned potential PET-MAD choosing the steps, 2 runs (172 atoms): 428 to 2,474 s each on 16 vCPUs (AMD EPYC, Intel Xeon).", "rev-vdW-DF2 relaxation of a slab in our DFT code (144 atoms): 128 s on 16 vCPUs (Intel Xeon).", "rev-vdW-DF2 single point on a slab in our DFT code, with a search for lower electronic states, 2 runs (144 atoms): 99 to 707 s each on 16 vCPUs (AMD EPYC, Intel Xeon).", "r²SCAN+rVV10 single point on a slab in our DFT code, with a search for lower electronic states, 2 runs (144 to 172 atoms): 380 to 653 s each on 16 vCPUs (Intel Xeon).", "optB88-vdW single point on a slab in our DFT code, with a search for lower electronic states, 2 runs (144 to 172 atoms): 102 to 127 s each on 16 vCPUs (AMD EPYC).", "RPBE single point on a slab in our DFT code, with a search for lower electronic states, 2 runs (144 to 172 atoms): 76 to 221 s each on 16 vCPUs (AMD EPYC, Intel Xeon).", "searches for saddles and their ends with a learned potential, and not DFT (172 atoms): 34 s on one shared H100.", "a run of our DFT code that needed more memory (172 atoms): 392 s on 16 vCPUs (Intel Xeon).", "rev-vdW-DF2 single point on a slab in our DFT code, with a search for lower electronic states (172 atoms): 304 s on 32 vCPUs (AMD EPYC).", "rev-vdW-DF2 force constants of an adsorbate by finite differences in our DFT code, 5 runs (172 atoms): 1,236 to 2,625 s each on 16 vCPUs (AMD EPYC, Intel Xeon)."]}